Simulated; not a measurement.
{"formula": "La6Ir3P", "space_group": "P2_1/m", "property": "relaxed structure and formation energy", "method": {"name": "r²SCAN", "program": "our DFT code", "known_error": "On alloys and other crystals with few anions or none in our tests, it missed measured formation enthalpies by 0.05 eV per atom and volumes by 1.5% on average. Its competing phases and elements may have used any of our builds. Put on one zero, their energies agreed within 0.13 meV per atom in nine of ten, but about one magnetic run in fifty ended in another state."}, "notes": ["The values with spin–orbit coupling rest on a further run, with no atom moved. All the others leave it out. In our tests on six compounds, our DFT code and VASP differed by 0.01 eV per atom on average in the coupling's effect on the formation energy.", "The hull is built from a list of measured and predicted phases of these elements, in the same method. Most of those were relaxed by a learned potential and then loosely by DFT, which in a few left the potential's cell as it was.", "In our tests the cohesive energies of 22 transition metals missed by 0.4 eV per atom on average, and a compound carries its elements' errors in proportion.", "The states at the Fermi level are averaged over about 0.1 eV.", "A label such as La1 counts that element's sites, in the structure's order.", "The formation energy is relative to double hcp La, fcc Ir and black P (measured enthalpies usually start from red P or else from white P, which lies higher).", "Our list of phases has no other structure of this formula, so none was compared."], "structure": {"cell": {"a": 11.981, "b": 4.236, "c": 12.089, "beta": 108.32}, "sites": [["La", "2e", 0.0428, 0.25, 0.3971], ["La", "2e", 0.1028, 0.25, 0.9396], ["La", "2e", 0.3807, 0.25, 0.5445], ["La", "2e", 0.5788, 0.25, 0.9047], ["La", "2e", 0.7134, 0.25, 0.239], ["La", "2e", 0.7706, 0.25, 0.7352], ["Ir", "2e", 0.0568, 0.25, 0.1673], ["Ir", "2e", 0.3446, 0.25, 0.9175], ["Ir", "2e", 0.8042, 0.25, 0.5014], ["P", "2e", 0.4472, 0.25, 0.313]], "relaxed_in": "r²SCAN", "before_relaxation": {"source": "a calculated one from the Alexandria database", "space_group": "P2_1/m", "cell": {"a": 12.008, "b": 4.233, "c": 12.131, "beta": 108.42}, "sites": [["La", "2e", 0.0397, 0.25, 0.3939], ["La", "2e", 0.1039, 0.25, 0.939], ["La", "2e", 0.381, 0.25, 0.542], ["La", "2e", 0.5775, 0.25, 0.9029], ["La", "2e", 0.7079, 0.25, 0.241], ["La", "2e", 0.7686, 0.25, 0.7346], ["Ir", "2e", 0.06, 0.25, 0.1663], ["Ir", "2e", 0.3454, 0.25, 0.9193], ["Ir", "2e", 0.805, 0.25, 0.502], ["P", "2e", 0.4497, 0.25, 0.3129]]}}, "values": {"formation_energy_eV_per_atom": -0.907, "energy_above_hull_meV_per_atom": 40, "cohesive_energy_eV_per_atom": 5.74, "band_gap_eV": 0.0, "states_at_fermi_level_per_eV_per_atom": 0.54, "unenhanced_sommerfeld_coefficient_mJ_per_K2_per_mol_of_atoms": 1.28, "density_g_per_cm3": 8.22, "volume_Å3_per_atom": 29.12, "magnetic_order": "none", "formation_energy_with_spin_orbit_eV_per_atom": -0.882, "band_gap_with_spin_orbit_eV": 0.0, "states_at_fermi_level_with_spin_orbit_per_eV_per_atom": 0.54, "dimensions_of_bonding": 3, "is_polar": false, "nearest_neighbours_Å": {"La–Ir": 2.78, "La–P": 3.08}, "neighbours": {"La1": "4 Ir (2 at 2.82, 1 at 2.84 and 1 at 3.47 Å) and 6 La at 3.65 to 3.88 Å", "La2": "4 Ir (2 at 2.87, 1 at 2.97 and 1 at 2.99 Å) and 3 La (2 at 3.87 and 1 at 3.97 Å)", "La3": "2 Ir at 2.99 Å, 3 P (2 at 3.08 and 1 at 3.14 Å) and 7 La at 3.80 to 3.97 Å", "La4": "3 Ir (1 at 2.86 and 2 at 2.95 Å), 2 P at 3.32 Å and 6 La at 3.53 to 4.01 Å", "La5": "3 Ir (2 at 2.78 and 1 at 3.01 Å), 1 P at 3.57 Å and 6 La at 3.80 to 3.99 Å", "La6": "3 Ir (2 at 2.94 and 1 at 2.98 Å), 2 P at 3.27 Å and 6 La at 3.53 to 3.97 Å", "Ir1 and Ir2": "6 La at 2.78 to 2.99 Å [octahedron, angles 82 to 102°]", "Ir3": "7 La (6 at 2.82 to 3.01 and 1 at 3.47 Å)", "P": "8 La at 3.08 to 3.57 Å"}, "lowest_mixture_of_other_formulas": [{"formula": "La5Ir3", "space_group": "P4/ncc", "share_of_atoms": 0.8, "formation_energy_eV_per_atom": -0.729, "structure_is_from": "the Materials Project"}, {"formula": "LaP", "space_group": "Fm-3m", "share_of_atoms": 0.2, "formation_energy_eV_per_atom": -1.823, "structure_is_from": "the Materials Project"}], "energy_above_that_mixture_meV_per_atom": 40}, "notes_on_the_results": {"notes": ["DFT reaches this structure both by itself and after a learned potential has taken the relaxation's first steps. No distortion of lower symmetry was looked for, except any that an order of spins or orbitals brings, so the crystal may be unstable against one.", "Through its 3 P, La3 shares edges with 4 La, and corners with 13 La (La–P–La 69 to 155°). Through their 2 P, La4 and La6 each share edges with 2 La, and corners with 10 La (La–P–La 71 to 155°). Through its 1 P, La5 shares corners with 7 La (La–P–La 69 to 136°). That count leaves out Ir.", "No lower state came from starting with parallel spins."]}, "run_times": {"relaxation_and_ground_state": ["The learned potential PET-MAD, first guess at the structure, which DFT may not use (20 atoms): 16 s on 4 vCPUs (Intel Xeon).", "Our DFT code, r²SCAN single point, 2 runs (20 atoms, 18 k-points, spin-polarised): 1.9 to 2.6 min each on 4 vCPUs (Intel Xeon).", "Our DFT code, r²SCAN single point, 4 runs (20 atoms): from 18 s (56 k-points, light settings) to 40 s (144 k-points) on 16 vCPUs (Intel Xeon), summing to 2.0 min.", "Our DFT code, r²SCAN relaxation, 2 runs (20 atoms): 33 s (36 k-points, 5 steps) and 76 s (72 k-points, 9 steps) on 16 vCPUs (Intel Xeon).", "Our DFT code, r²SCAN single point with band energies (20 atoms, 84 k-points, bands at 148 k-points): 66 s on 16 vCPUs (Intel Xeon).", "Our DFT code, r²SCAN single point with density of states (20 atoms, 36 k-points, 288-point k-mesh for the density of states): 44 s on 16 vCPUs (Intel Xeon).", "Our DFT code, r²SCAN+SOC single point with density of states (20 atoms, 36 k-points, 288-point k-mesh for the density of states): 5.0 min on 16 vCPUs (Intel Xeon).", "Together these used 3.2 vCPU-hours."]}}